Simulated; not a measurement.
{"formula": "CuSi2P3", "space_group": "Cc", "property": "point defect", "of": {"defect": "Cu on Si's site", "site": ["Si", "4a", 0.0054, 0.249, 0.497]}, "method": {"name": "HSE06 supercell at one k-point, with the atoms held where r²SCAN left them after a search in PBEsol, and corrected for its size", "program": "VASP 6.6.1, with our DFT code for the band gap and the permittivities, and pydefect 0.10.1 for the correction", "known_error": "This sort of defect wasn't checked systematically, but donors' levels deeper than 0.1 eV were 0.3 eV from measured ones on average, and anion vacancies' 0.5 eV."}, "notes": ["Each charge's spin was chosen at a k-point that splits degenerate levels, and in PBEsol unless another came close there, so a higher one may be the true one. Only the nearest neighbours are listed, so longer bonds may be left out.", "A shallow level's depth isn't the hybrid's own, since the model takes its mass and permittivity from the study in r²SCAN."], "caution": "Some of these results are doubtful; see the notes after them.", "values": {"host_band_gap_eV": 0.98, "stable_charges": [0, -1, -2], "further_charges_may_be_stable": true, "transition_levels": [{"charges": "0/-1", "above_valence_band_eV": 0.05, "below_conduction_band_eV": 0.93, "kind": "shallow acceptor"}, {"charges": "-1/-2", "above_valence_band_eV": 0.65, "below_conduction_band_eV": 0.33}]}, "structure": {"cell": {"a": 6.383, "b": 11.104, "c": 6.389, "beta": 109.06}, "sites": [["Cu", "4a", 0, 0.0859, 0], ["Si", "4a", 0.0054, 0.249, 0.497], ["Si", "4a", 0.4834, 0.0824, 0.4958], ["P", "4a", 0.1176, 0.0832, 0.3729], ["P", "4a", 0.1245, 0.2526, 0.8769], ["P", "4a", 0.1267, 0.4183, 0.374]], "relaxed_in": "r²SCAN", "starting_structure": "a calculated one from the Alexandria database"}, "ground_state": {"method": "r²SCAN", "program": "our DFT code", "energy_above_hull_meV_per_atom": 0, "magnetic_order": "none"}, "notes_on_the_results": {"notes": ["Charges from −1 to −3 were calculated, in a supercell of 48 atoms whose images lie 9.8 Å apart. There, at one mean-value k-point, away from Γ, VASP relaxed nine defect structures with PBEsol, and then, with r²SCAN, the best at each charge that the defect held. A relaxation stops, often at its first step in the second functional, once it is predicted to gain under 4 meV more in the first or 8 meV in the second, and that gain is counted. One that runs out of steps may have up to 50 meV left. The size correction (after Kumagai and Oba) uses a static permittivity of 12.4 to 13.1 by axis, from our DFT code's perturbation theory with r²SCAN. That functional gives this crystal a direct gap of only 0.52 eV, so the permittivity is a rough one, from a coarse k-mesh that avoids the points of high symmetry. Of two sites it is on the one that is lowest at a charge of −3, by 0.06 eV in PBEsol. Its other charges were started only there, and on another site its levels may differ.", "VASP then ran HSE06 on three of the defect's structures and on the perfect cell, with the atoms held. Those are the states that were stable in r²SCAN or might become so, with any other spin that lay lowest in PBEsol but that neither of the two could hold, and the hybrid hasn't tested any other charge. The valence-band top is the perfect cell's highest level, moved by r²SCAN's step from its k-point to the true top, and the gap of 1.0 eV is HSE06's by our DFT code.", "As the Fermi level rises through the gap, the defect's charge goes from 0 to −1, then −2. (0/−1) is shallow: no supercell had that charge, and a hydrogen-like model with a calculated band mass of 0.55 free-electron masses binds it by roughly 0.046 eV. (−1/−2) lies 0.65 eV above the valence-band top and 0.33 eV below the conduction-band bottom. No positive state was found to be stable in the gap.", "Counting from the valence-band top, the study from r²SCAN's energies, in the same gap, has (0/−1) shallow, about 0.046 eV from the valence-band top by a hydrogen-like model; (−1/−2) at 0.51 eV; (−2/−3) at 0.88 eV.", "At a charge of −2, with one unpaired electron and 43% of the atoms' spin on one P and two Cu, it has 4 P at 2.22 to 2.27 Å, where Si had 4 P at 2.21 to 2.30 Å. At a charge of −1, it has 4 P at 2.21 to 2.27 Å, where Si had 4 P at 2.21 to 2.30 Å.", "At a charge of −1 a carrier has a wide orbital, which in so small a cell gains up to 0.15 eV too much by exchange with itself, so it may be bound that much less.", "Where Cu has a partly filled d or f shell, its levels are less sure, since its structures and spins come from semilocal functionals, and a hybrid too can misplace such a shell. No run was made at a charge of 0, so a deeper state there isn't ruled out. No run was made at a positive charge, since the search stops where PBEsol shows no level of the defect's own for more holes, so such a state isn't ruled out.", "The remaining notes are on the crystal's structure and ground state.", "At its size, the gap in r²SCAN is typically 20 to 40% too narrow, by our tests, and can be under half the real one."]}, "run_times": {"this_property": ["Our DFT code, r²SCAN single point (12 atoms, 36 k-points): 8 s on 4 vCPUs (AMD EPYC).", "Our DFT code, HSE06 single point with band energies (12 atoms, 80 k-points, bands at 4 k-points): 1.9 min on 16 vCPUs (AMD EPYC).", "Our DFT code, r²SCAN single point with band energies (12 atoms, 100 k-points, bands at 4 k-points): 13 s on 4 vCPUs (AMD EPYC).", "Our DFT code, r²SCAN DFPT permittivity and Born charges with their ground state (12 atoms, 36 k-points): 66 s on 16 vCPUs (AMD EPYC).", "Our DFT code, r²SCAN DFPT Γ-point phonons with their ground state (12 atoms, 36 k-points): 7.7 min on 16 vCPUs (AMD EPYC).", "pydefect, finite-size charge corrections, 15 runs: 2 to 3 s each on 4 vCPUs, summing to 32 s.", "Its runs, timed or not, include those on the perfect crystal, and the semilocal search for the defect's structures."]}}